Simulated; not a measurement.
{"material": "amorphous SiO₂/largely crystalline HfO₂ with an oxide layer of 75% Ga and 25% Ti", "family": "dipole layers between amorphous silica and largely crystalline hafnia", "design": {"dopant": "Ga", "codopant": "Ti", "share": 25}, "added_cations_1e14_per_cm2": {"Ga": 5.44, "Ti": 1.81}, "method": "Learned potentials made this structure. NEP89 quenched the two films, and PET-MAD relaxed them, and then, with every mass set to 25 u, melted the middle of the stack at 5000 K, held it at 3200 K for 4.5 ps, cooled it to 1400 K in 9 ps and then to 100 K, and relaxed it. r²SCAN at 500 eV (PAW, Γ point, dipole correction) then relaxed it for up to 12 steps, towards 0.12 eV/Å. Atoms tagged 0 stayed where the potentials put them, and those tagged 2 moved as one body. The undoped stacks' and crystalline oxides' values were calculated beforehand in the DFT code, with the same PAW files. A threshold shift is the vacuum step of a blank, which is the same stack with a layer of HfO₂, less this stack's.", "check_against_measurements": "This method missed its check: for six elements, differences between mean shifts were 0.32 V off, where 0.25 was allowed and predicting no change gives 0.44. That supports a large change's direction, and not its size. The other quantities are unchecked. No measured shift was compared for Ga. Measured with Ti alone, in other stacks: about +0.25 V for 1 nm of its oxide (Maeng et al., Applied Physics Letters 96, 082905, 2010).", "limits": "There is no silicon channel, gate metal or fixed charge, and the layer was put at the interface by hand. The potentials have no explicit long-range electrostatics. PET-MAD's energies favour large dipoles more than r²SCAN's do, so it probably exaggerates differences between layers. The slab's free faces can set its gap. The melt's height is fixed by an assumed volume for each oxide, which the added thickness mostly repeats.", "note": "This is one small glass. Its step scatters from glass to glass by 0.6 to 1.2 V, depending on the layer, so only the mean of many is a prediction. A state's shares are as the DFT code divides it among the atoms, and another division would give other shares.", "zero_of_the_shifts": "The blank only adds HfO₂ to HfO₂, which should shift nothing, yet its vacuum step lies 0.26 ± 0.05 V from that of the stack with no layer, for an unknown cause. So the zero of these shifts is unsure by about that much, and those from the blank were mostly more negative than the measured ones.", "threshold_shift_of_all_cells_V": {"mean": 0.077, "standard_error": 0.066, "cells": 128, "mean_from_the_stack_with_no_layer": 0.342}, "r2SCAN": {"vacuum_step_hafnia_less_silica_eV": -2.31, "slab_gap_eV": 2.772, "highest_filled_state_shares": {"Si": 0.03, "O": 0.95, "Hf": 0.0, "Ga": 0.02, "Ti": 0.0}, "lowest_empty_state_shares": {"Si": 0.0, "O": 0.18, "Hf": 0.02, "Ga": 0.02, "Ti": 0.77}, "threshold_shift_V": 1.458, "largest_force_left_eV_per_angstrom": 0.114, "dopants": {"Ga": {"effective_coordination_number": 3.75, "oxygen_bond_angstrom": 1.831, "share_of_its_oxygens_on_Si": 0.73, "share_of_its_oxygens_on_Hf": 0.27}, "Ti": {"effective_coordination_number": 4.3, "oxygen_bond_angstrom": 1.879, "share_of_its_oxygens_on_Si": 0.6, "share_of_its_oxygens_on_Hf": 0.2}}, "Si_O_Si_bridges": 38, "oxygens_on_one_Si": 20, "O_O_bonds": 0}, "structure_from_the_learned_potentials": {"cell_angstrom": [10.5, 10.5, 29.0], "elements": "Si O Si O O O O O O Si O O O O Si Si O Si O Si O O O O Si O Si Si O O Si O O Si Si Si O O O Si O Si O O O Si Si Si Si O O O O O O O O O O O Si Si O O Si O O Si O O O O O O O Hf Hf O O Hf O O O Hf O O Hf O Hf O O Hf O Hf O O Hf Hf O O Hf O O Hf O O O O Hf Hf Hf O O O O O Hf O Hf O O O O O O O O Hf Hf O O O Hf Hf Hf O O O O O O Hf Hf O Ga O O O O O O Ga Ti O O O Ga O Ti Ga Ga O O Ga O", "tags": "000101000011010100011110011110011111011001010010000110010001110111100011112121111121212121212111112212112121222211122122222112111221221212221222111111111111111111111", "positions_angstrom": [[9.522, 5.212, 6.579], [1.116, 10.161, 7.789], [8.882, 2.516, 6.572], [2.75, 9.153, 12.061], [2.77, 6.05, 5.746], [4.511, 4.669, 15.91], [8.828, 3.955, 5.795], [6.67, 3.954, 9.145], [2.35, 8.626, 5.864], [1.227, 9.735, 6.2], [6.674, 4.413, 17.134], [7.995, 5.72, 12.007], [7.623, 1.512, 6.305], [4.166, 8.422, 10.069], [9.323, 7.994, 6.518], [3.417, 4.534, 9.334], [2.025, 3.406, 5.484], [4.542, 7.228, 9.029], [2.175, 1.933, 7.535], [2.729, 9.134, 10.428], [9.652, 9.335, 10.033], [0.156, 1.22, 9.319], [1.91, 2.636, 11.828], [5.944, 7.46, 8.211], [6.15, 8.318, 6.831], [8.709, 1.031, 10.95], [6.088, 4.289, 15.58], [10.4, 7.984, 9.565], [2.632, 0.184, 9.801], [8.635, 5.38, 7.946], [1.447, 2.0, 6.077], [8.298, 6.631, 16.377], [6.162, 2.298, 11.01], [7.349, 7.834, 15.788], [9.596, 5.865, 11.735], [1.751, 4.255, 11.914], [1.71, 0.561, 5.356], [4.158, 3.12, 9.555], [3.979, 9.384, 14.552], [3.375, 7.465, 6.315], [9.518, 6.581, 5.736], [6.912, 1.664, 14.16], [7.717, 8.217, 6.411], [4.467, 5.746, 9.615], [3.365, 7.484, 7.94], [2.111, 4.739, 6.46], [9.437, 8.135, 13.683], [8.258, 4.146, 8.922], [6.875, 0.624, 7.471], [3.033, 4.495, 7.756], [9.944, 7.774, 8.025], [6.411, 2.759, 15.208], [0.188, 4.682, 12.045], [5.924, 9.937, 6.923], [8.842, 2.826, 8.17], [7.812, 7.798, 14.173], [4.935, 7.755, 5.859], [0.576, 4.932, 6.958], [10.242, 9.147, 5.83], [1.484, 8.23, 9.882], [9.268, 0.317, 9.544], [5.705, 2.696, 9.535], [5.98, 1.523, 8.463], [9.913, 6.656, 10.344], [4.368, 0.472, 14.734], [8.875, 4.009, 10.404], [10.061, 6.904, 12.915], [1.67, 0.915, 8.687], [10.326, 1.927, 6.2], [8.086, 10.448, 8.316], [2.236, 4.74, 10.415], [5.268, 7.249, 12.568], [8.177, 9.083, 16.442], [9.207, 9.384, 12.71], [1.373, 4.718, 23.639], [1.377, 0.068, 18.36], [8.378, 6.163, 22.109], [1.481, 9.029, 19.706], [10.308, 9.22, 17.853], [10.214, 7.86, 19.566], [6.448, 9.407, 18.16], [1.301, 1.177, 20.006], [6.621, 2.327, 21.633], [9.993, 2.612, 19.435], [1.366, 2.274, 23.576], [4.898, 0.496, 16.235], [3.122, 3.57, 23.215], [9.963, 4.077, 17.869], [6.623, 3.577, 23.22], [3.042, 1.358, 14.5], [4.876, 9.968, 23.636], [3.11, 2.748, 19.533], [10.12, 7.57, 21.618], [3.14, 7.799, 19.45], [10.116, 1.187, 17.991], [1.438, 6.444, 19.813], [8.303, 10.382, 18.151], [4.842, 0.148, 18.185], [6.626, 10.297, 21.822], [8.379, 9.975, 23.633], [6.658, 2.475, 19.567], [3.126, 5.041, 21.824], [3.228, 7.1, 14.779], [6.471, 8.012, 19.598], [10.122, 10.296, 21.812], [5.092, 3.736, 19.451], [3.121, 2.32, 21.628], [8.634, 6.389, 19.917], [4.876, 0.911, 22.113], [10.126, 8.824, 23.202], [1.374, 0.908, 22.101], [10.114, 2.324, 21.622], [3.001, 1.35, 18.102], [8.385, 1.154, 19.972], [8.417, 8.94, 19.6], [8.374, 2.282, 23.585], [4.876, 6.159, 22.112], [3.618, 6.866, 17.596], [3.127, 8.822, 23.206], [6.636, 7.575, 21.627], [3.129, 7.568, 21.623], [3.128, 10.293, 21.815], [4.87, 4.72, 23.644], [10.264, 6.662, 17.868], [4.657, 9.062, 19.719], [1.375, 7.527, 23.571], [4.871, 1.254, 19.953], [1.216, 5.078, 18.034], [8.369, 5.393, 18.139], [8.385, 7.531, 23.584], [6.625, 5.048, 21.83], [6.574, 6.538, 18.328], [8.374, 0.915, 22.107], [1.375, 6.154, 22.105], [4.913, 5.261, 18.108], [4.869, 2.277, 23.589], [8.175, 3.758, 19.493], [4.881, 7.528, 23.582], [8.375, 4.725, 23.64], [10.124, 5.041, 21.819], [4.711, 6.442, 19.962], [6.631, 8.825, 23.212], [10.121, 3.571, 23.211], [1.377, 9.968, 23.626], [6.747, 6.42, 13.096], [6.655, 5.27, 14.488], [7.925, 2.375, 13.05], [5.748, 7.814, 15.952], [1.578, 5.082, 16.12], [1.235, 3.637, 19.624], [3.098, 4.338, 18.252], [3.841, 8.136, 13.137], [3.939, 8.112, 16.139], [3.114, 9.302, 17.526], [8.029, 0.554, 14.546], [10.414, 8.392, 14.936], [1.878, 1.561, 13.206], [0.213, 1.048, 13.542], [9.106, 0.65, 12.999], [2.892, 5.227, 14.917], [7.887, 2.744, 11.273], [2.639, 4.783, 13.171], [5.55, 0.903, 13.689], [9.833, 7.949, 16.547], [6.748, 1.32, 17.971]]}, "structure_after_r2SCAN": {"cell_angstrom": [10.5, 10.5, 29.0], "elements": "Si O Si O O O O O O Si O O O O Si Si O Si O Si O O O O Si O Si Si O O Si O O Si Si Si O O O Si O Si O O O Si Si Si Si O O O O O O O O O O O Si Si O O Si O O Si O O O O O O O Hf Hf O O Hf O O O Hf O O Hf O Hf O O Hf O Hf O O Hf Hf O O Hf O O Hf O O O O Hf Hf Hf O O O O O Hf O Hf O O O O O O O O Hf Hf O O O Hf Hf Hf O O O O O O Hf Hf O Ga O O O O O O Ga Ti O O O Ga O Ti Ga Ga O O Ga O", "tags": "000101000011010100011110011110011111011001010010000110010001110111100011112121111121212121212111112212112121222211122122222112111221221212221222111111111111111111111", "positions_angstrom": [[9.522, 5.212, 6.579], [1.116, 10.161, 7.789], [8.882, 2.516, 6.572], [2.783, 9.216, 12.055], [2.77, 6.05, 5.746], [4.595, 4.817, 15.894], [8.828, 3.955, 5.795], [6.67, 3.954, 9.145], [2.35, 8.626, 5.864], [1.227, 9.735, 6.2], [6.766, 4.558, 17.112], [8.068, 5.811, 12.008], [7.623, 1.512, 6.305], [4.17, 8.422, 10.071], [9.323, 7.994, 6.518], [3.426, 4.542, 9.328], [2.025, 3.406, 5.484], [4.542, 7.228, 9.029], [2.175, 1.933, 7.535], [2.749, 9.164, 10.421], [9.645, 9.338, 10.039], [0.166, 1.216, 9.331], [1.969, 2.714, 11.854], [5.944, 7.46, 8.211], [6.15, 8.318, 6.831], [8.726, 1.052, 10.958], [6.17, 4.43, 15.562], [10.419, 8.008, 9.554], [2.659, 0.208, 9.787], [8.635, 5.38, 7.946], [1.447, 2.0, 6.077], [8.399, 6.77, 16.367], [6.163, 2.297, 11.009], [7.463, 7.974, 15.761], [9.664, 5.938, 11.745], [1.79, 4.329, 11.918], [1.71, 0.561, 5.356], [4.156, 3.126, 9.561], [4.05, 9.507, 14.523], [3.375, 7.465, 6.315], [9.518, 6.581, 5.736], [6.979, 1.791, 14.147], [7.717, 8.217, 6.411], [4.485, 5.746, 9.611], [3.365, 7.484, 7.94], [2.111, 4.739, 6.46], [9.57, 8.24, 13.674], [8.258, 4.146, 8.922], [6.875, 0.624, 7.471], [3.033, 4.495, 7.756], [9.944, 7.774, 8.025], [6.462, 2.896, 15.181], [0.224, 4.735, 12.064], [5.924, 9.937, 6.923], [8.842, 2.826, 8.17], [7.936, 7.929, 14.152], [4.935, 7.755, 5.859], [0.576, 4.932, 6.958], [10.242, 9.147, 5.83], [1.498, 8.274, 9.881], [9.267, 0.321, 9.55], [5.702, 2.696, 9.534], [5.98, 1.523, 8.463], [9.973, 6.67, 10.332], [4.461, 0.583, 14.716], [8.878, 4.019, 10.4], [10.155, 7.003, 12.891], [1.67, 0.915, 8.687], [10.326, 1.927, 6.2], [8.086, 10.448, 8.316], [2.252, 4.787, 10.411], [5.38, 7.406, 12.584], [8.29, 9.226, 16.42], [9.378, 9.513, 12.729], [1.48, 4.891, 23.623], [1.488, 0.219, 18.343], [8.485, 6.336, 22.093], [1.587, 9.194, 19.7], [10.424, 9.361, 17.836], [10.321, 8.022, 19.552], [6.559, 9.546, 18.143], [1.41, 1.335, 19.986], [6.728, 2.5, 21.617], [10.102, 2.767, 19.412], [1.473, 2.448, 23.56], [4.998, 0.581, 16.215], [3.228, 3.744, 23.2], [10.076, 4.221, 17.863], [6.73, 3.75, 23.204], [3.145, 1.484, 14.497], [4.983, 10.142, 23.62], [3.222, 2.9, 19.518], [10.227, 7.743, 21.602], [3.248, 7.965, 19.433], [10.222, 1.333, 17.98], [1.55, 6.609, 19.802], [8.405, 10.532, 18.122], [4.958, 0.292, 18.173], [6.733, 10.47, 21.806], [8.486, 10.148, 23.618], [6.765, 2.629, 19.548], [3.233, 5.214, 21.808], [3.339, 7.224, 14.773], [6.581, 8.16, 19.58], [10.229, 10.47, 21.796], [5.204, 3.893, 19.436], [3.228, 2.493, 21.612], [8.74, 6.55, 19.906], [4.983, 1.085, 22.098], [10.233, 8.997, 23.186], [1.48, 1.082, 22.085], [10.222, 2.497, 21.606], [3.119, 1.499, 18.09], [8.483, 1.316, 19.956], [8.529, 9.101, 19.574], [8.481, 2.455, 23.569], [4.983, 6.333, 22.096], [3.736, 7.02, 17.586], [3.234, 8.996, 23.19], [6.743, 7.748, 21.611], [3.236, 7.742, 21.607], [3.235, 10.466, 21.799], [4.977, 4.894, 23.628], [10.359, 6.808, 17.869], [4.764, 9.223, 19.704], [1.482, 7.7, 23.555], [4.983, 1.413, 19.941], [1.321, 5.232, 18.036], [8.475, 5.542, 18.126], [8.492, 7.704, 23.568], [6.732, 5.221, 21.814], [6.686, 6.674, 18.33], [8.481, 1.089, 22.091], [1.482, 6.328, 22.089], [5.017, 5.408, 18.089], [4.976, 2.451, 23.573], [8.275, 3.914, 19.47], [4.988, 7.701, 23.566], [8.482, 4.899, 23.624], [10.232, 5.215, 21.804], [4.817, 6.608, 19.95], [6.738, 8.998, 23.196], [10.228, 3.744, 23.196], [1.484, 10.142, 23.61], [6.85, 6.554, 13.086], [6.751, 5.428, 14.496], [7.968, 2.489, 13.029], [5.862, 7.954, 15.93], [1.682, 5.265, 16.13], [1.344, 3.79, 19.618], [3.204, 4.487, 18.249], [3.915, 8.247, 13.116], [4.048, 8.255, 16.122], [3.207, 9.438, 17.519], [8.1, 0.683, 14.546], [10.546, 8.482, 14.928], [1.927, 1.671, 13.25], [0.258, 1.232, 13.648], [9.192, 0.769, 13.013], [2.976, 5.359, 14.9], [7.887, 2.752, 11.238], [2.681, 4.897, 13.165], [5.637, 1.004, 13.671], [9.936, 8.089, 16.54], [6.847, 1.464, 17.954]]}, "run_times": ["melt and quench of 2 cells with the learned potential PET-MAD, 64 runs (165 atoms): 2,139 to 5,651 s each on 4 vCPUs (AMD EPYC, Intel Xeon).", "r²SCAN relaxation, 128 runs (165 atoms): 107 to 778 s each on 16 vCPUs (AMD EPYC, Intel Xeon).", "HSE06 single point, 4 runs (165 atoms): 545 to 797 s each on 16 vCPUs (AMD EPYC)."]}